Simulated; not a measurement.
{"material": "amorphous SiO₂/largely crystalline HfO₂ with an oxide layer of 75% La and 25% Li", "family": "dipole layers between amorphous silica and largely crystalline hafnia", "design": {"dopant": "La", "codopant": "Li", "share": 25}, "added_cations_1e14_per_cm2": {"La": 5.44, "Li": 1.81}, "method": "Learned potentials made this structure. NEP89 quenched the two films, and PET-MAD relaxed them, and then, with every mass set to 25 u, melted the middle of the stack at 5000 K, held it at 3200 K for 4.5 ps, cooled it to 1400 K in 9 ps and then to 100 K, and relaxed it. r²SCAN at 500 eV (PAW, Γ point, dipole correction) then relaxed it for up to 12 steps, towards 0.12 eV/Å. Atoms tagged 0 stayed where the potentials put them, and those tagged 2 moved as one body. The undoped stacks' and crystalline oxides' values were calculated beforehand in the DFT code, with the same PAW files. A threshold shift is the vacuum step of a blank, which is the same stack with a layer of HfO₂, less this stack's.", "check_against_measurements": "This method missed its check: for six elements, differences between mean shifts were 0.32 V off, where 0.25 was allowed and predicting no change gives 0.44. That supports a large change's direction, and not its size. The other quantities are unchecked. No measured shift was compared for Li.", "limits": "There is no silicon channel, gate metal or fixed charge, and the layer was put at the interface by hand. The potentials have no explicit long-range electrostatics. PET-MAD's energies favour large dipoles more than r²SCAN's do, so it probably exaggerates differences between layers. The slab's free faces can set its gap. The melt's height is fixed by an assumed volume for each oxide, which the added thickness mostly repeats.", "note": "This is one small glass. Its step scatters from glass to glass by 0.6 to 1.2 V, depending on the layer, so only the mean of many is a prediction. A state's shares are as the DFT code divides it among the atoms, and another division would give other shares.", "zero_of_the_shifts": "The blank only adds HfO₂ to HfO₂, which should shift nothing, yet its vacuum step lies 0.26 ± 0.05 V from that of the stack with no layer, for an unknown cause. So the zero of these shifts is unsure by about that much, and those from the blank were mostly more negative than the measured ones.", "threshold_shift_of_all_cells_V": {"mean": -0.738, "standard_error": 0.068, "cells": 127, "mean_from_the_stack_with_no_layer": -0.471}, "r2SCAN": {"vacuum_step_hafnia_less_silica_eV": 0.652, "slab_gap_eV": 3.499, "highest_filled_state_shares": {"O": 0.95, "Si": 0.0, "Hf": 0.04, "La": 0.0, "Li": 0.01}, "lowest_empty_state_shares": {"O": 0.34, "Si": 0.05, "Hf": 0.0, "La": 0.61, "Li": 0.0}, "threshold_shift_V": -2.651, "largest_force_left_eV_per_angstrom": 0.08, "dopants": {"La": {"effective_coordination_number": 5.18, "oxygen_bond_angstrom": 2.399, "share_of_its_oxygens_on_Si": 0.62, "share_of_its_oxygens_on_Hf": 0.5}, "Li": {"effective_coordination_number": 2.98, "oxygen_bond_angstrom": 2.052, "share_of_its_oxygens_on_Si": 0.57, "share_of_its_oxygens_on_Hf": 0.43}}, "Si_O_Si_bridges": 40, "oxygens_on_one_Si": 16, "O_O_bonds": 0}, "HSE06_on_that_structure": {"vacuum_step_hafnia_less_silica_eV": 0.601, "slab_gap_eV": 4.597}, "structure_from_the_learned_potentials": {"cell_angstrom": [10.5, 10.5, 29.0], "elements": "O O O O Si O O Si O O O Si O O Si O O Si O O O O O O O O O O Si O Si O Si O O Si O Si O O O O Si O Si O O Si O O Si Si Si O O Si O O O O O Si Si O Si Si O Si Si Si O O O O O O O O O O O Hf Hf O Hf Hf O O O O O O O O O O O O O Hf O Hf O Hf O O O Hf O O O O Hf O O O O O Hf O Hf O Hf Hf Hf Hf Hf Hf Hf Hf O O O Hf Hf O O Hf O O O Hf O Hf O O O O O O O La O La Li La La La Li O O La", "tags": "101111010100111100110011010010011000100010010101010101110000000101001001112111112221212111222121222222121211122211112212112111112122122222221112111111111111111111", "positions_angstrom": [[1.312, 1.898, 9.891], [8.316, 8.392, 5.39], [2.537, 0.591, 15.032], [0.514, 3.056, 12.039], [1.803, 2.325, 11.378], [8.31, 3.622, 12.204], [6.318, 6.711, 5.211], [6.143, 0.216, 13.2], [1.421, 1.264, 5.465], [6.4, 0.217, 10.126], [6.534, 1.057, 5.89], [5.37, 5.598, 5.903], [1.941, 5.598, 13.65], [4.39, 4.968, 9.439], [6.81, 9.281, 10.754], [10.242, 5.517, 12.137], [9.181, 1.003, 5.531], [1.27, 0.757, 8.762], [1.558, 7.433, 11.701], [0.766, 3.027, 15.246], [0.269, 9.429, 5.666], [5.67, 9.144, 5.698], [6.393, 3.741, 14.037], [3.131, 7.306, 9.14], [2.613, 5.385, 7.506], [5.644, 3.936, 11.535], [7.86, 4.992, 8.067], [8.038, 2.604, 7.248], [4.515, 3.631, 10.37], [3.978, 0.631, 5.666], [2.709, 4.539, 6.122], [9.094, 6.378, 9.689], [5.56, 4.906, 16.585], [3.137, 3.019, 6.419], [5.168, 0.045, 7.963], [8.206, 8.943, 8.29], [1.155, 9.778, 9.459], [0.126, 0.5, 6.049], [1.202, 4.577, 5.53], [2.591, 0.856, 7.835], [3.09, 3.364, 11.162], [9.595, 8.329, 7.711], [6.825, 8.054, 5.972], [4.968, 2.369, 9.448], [2.78, 1.459, 6.334], [6.571, 0.224, 14.712], [8.992, 4.563, 5.728], [6.769, 3.213, 12.59], [10.44, 6.802, 5.737], [3.784, 0.118, 10.197], [10.389, 5.257, 6.21], [3.284, 1.001, 13.673], [3.793, 6.082, 8.347], [5.803, 8.053, 10.485], [9.607, 3.848, 10.015], [0.849, 6.539, 12.895], [3.939, 5.173, 5.234], [8.042, 10.459, 7.724], [7.034, 8.044, 7.601], [0.086, 0.824, 7.661], [4.993, 6.322, 7.303], [9.786, 8.22, 6.096], [7.77, 4.099, 6.718], [8.203, 8.907, 9.9], [9.235, 4.966, 8.937], [5.027, 0.732, 9.426], [6.305, 4.276, 6.059], [5.329, 0.082, 6.34], [9.778, 4.034, 11.654], [7.97, 1.132, 6.613], [10.423, 5.112, 7.845], [4.467, 10.399, 13.089], [6.896, 9.522, 12.349], [7.16, 3.404, 19.987], [5.786, 7.067, 23.735], [9.991, 0.105, 20.074], [1.901, 7.087, 19.492], [1.951, 3.521, 19.788], [4.715, 9.174, 18.05], [10.177, 2.11, 17.877], [8.549, 1.815, 21.972], [1.829, 8.812, 23.361], [4.415, 0.064, 22.262], [4.084, 2.362, 13.866], [9.663, 3.565, 22.262], [3.435, 3.503, 18.332], [5.827, 5.31, 21.779], [9.872, 3.497, 20.119], [4.439, 3.686, 16.264], [2.254, 1.788, 17.834], [8.228, 7.061, 23.787], [2.976, 0.063, 23.785], [3.3, 5.314, 21.973], [7.246, 8.059, 18.472], [0.536, 7.065, 23.733], [10.043, 8.742, 17.964], [5.786, 3.563, 23.736], [0.579, 8.811, 21.776], [2.977, 3.563, 23.789], [1.828, 5.313, 23.361], [8.228, 0.062, 23.785], [7.081, 8.812, 23.362], [2.058, 9.311, 17.882], [1.829, 1.811, 23.361], [1.989, 0.18, 19.972], [0.577, 5.314, 21.775], [7.172, 10.473, 19.811], [0.795, 8.923, 19.555], [5.004, 7.031, 20.117], [3.3, 1.814, 21.972], [8.551, 8.812, 21.972], [8.548, 5.314, 21.971], [6.004, 5.205, 19.79], [7.523, 1.849, 18.002], [4.913, 5.254, 18.077], [9.919, 7.058, 20.061], [8.228, 3.565, 23.789], [5.827, 1.805, 21.779], [0.057, 8.418, 15.818], [0.576, 1.804, 21.777], [0.953, 1.386, 16.184], [4.794, 1.743, 18.109], [7.08, 1.811, 23.363], [5.942, 8.893, 19.633], [3.405, 0.149, 18.539], [0.906, 5.321, 19.574], [0.706, 1.81, 19.631], [8.557, 3.567, 18.504], [4.414, 3.564, 22.265], [6.186, 1.656, 19.659], [2.977, 7.063, 23.786], [5.828, 8.811, 21.779], [4.643, 0.119, 20.178], [9.665, 0.064, 22.26], [7.08, 5.313, 23.363], [3.3, 8.813, 21.972], [0.536, 3.565, 23.731], [4.415, 7.065, 22.262], [5.787, 0.064, 23.735], [0.536, 0.063, 23.733], [7.735, 5.499, 18.941], [8.873, 7.044, 18.236], [4.606, 3.605, 20.056], [9.665, 7.064, 22.26], [10.054, 5.13, 18.05], [7.015, 4.22, 16.776], [5.109, 6.068, 15.587], [10.335, 10.378, 15.632], [9.253, 6.961, 16.247], [6.558, 1.611, 12.446], [1.634, 7.277, 16.113], [0.652, 7.58, 9.589], [0.082, 7.496, 13.934], [6.205, 1.992, 16.036], [7.026, 6.703, 9.549], [3.585, 8.704, 11.145], [3.363, 7.261, 17.572], [4.079, 4.578, 13.945], [8.67, 0.094, 18.659], [2.202, 5.0, 17.74], [2.244, 1.124, 12.377], [0.532, 5.176, 15.835]]}, "structure_after_r2SCAN": {"cell_angstrom": [10.5, 10.5, 29.0], "elements": "O O O O Si O O Si O O O Si O O Si O O Si O O O O O O O O O O Si O Si O Si O O Si O Si O O O O Si O Si O O Si O O Si Si Si O O Si O O O O O Si Si O Si Si O Si Si Si O O O O O O O O O O O Hf Hf O Hf Hf O O O O O O O O O O O O O Hf O Hf O Hf O O O Hf O O O O Hf O O O O O Hf O Hf O Hf Hf Hf Hf Hf Hf Hf Hf O O O Hf Hf O O Hf O O O Hf O Hf O O O O O O O La O La Li La La La Li O O La", "tags": "101111010100111100110011010010011000100010010101010101110000000101001001112111112221212111222121222222121211122211112212112111112122122222221112111111111111111111", "positions_angstrom": [[1.31, 1.895, 9.884], [8.316, 8.392, 5.39], [2.703, 0.585, 14.987], [0.643, 3.101, 12.011], [1.897, 2.316, 11.344], [8.44, 3.659, 12.213], [6.318, 6.711, 5.211], [6.239, 0.264, 13.186], [1.421, 1.264, 5.465], [6.451, 0.278, 10.102], [6.534, 1.057, 5.89], [5.37, 5.598, 5.903], [2.082, 5.638, 13.581], [4.421, 5.008, 9.444], [6.841, 9.353, 10.763], [10.384, 5.567, 12.045], [9.181, 1.003, 5.531], [1.27, 0.757, 8.762], [1.641, 7.491, 11.672], [0.957, 3.074, 15.208], [0.269, 9.429, 5.666], [5.67, 9.144, 5.698], [6.509, 3.798, 13.985], [3.12, 7.318, 9.113], [2.613, 5.385, 7.506], [5.781, 3.95, 11.451], [7.86, 4.992, 8.067], [8.038, 2.604, 7.248], [4.618, 3.647, 10.321], [3.978, 0.631, 5.666], [2.709, 4.539, 6.122], [9.086, 6.381, 9.685], [5.783, 4.973, 16.531], [3.137, 3.019, 6.419], [5.168, 0.045, 7.963], [8.206, 8.943, 8.29], [1.194, 9.771, 9.452], [0.126, 0.5, 6.049], [1.202, 4.577, 5.53], [2.591, 0.856, 7.835], [3.197, 3.312, 11.07], [9.595, 8.329, 7.711], [6.825, 8.054, 5.972], [5.104, 2.446, 9.33], [2.78, 1.459, 6.334], [6.614, 0.261, 14.707], [8.992, 4.563, 5.728], [6.885, 3.248, 12.549], [10.44, 6.802, 5.737], [3.82, 0.312, 10.18], [10.389, 5.257, 6.21], [3.393, 1.035, 13.622], [3.793, 6.082, 8.347], [5.789, 8.159, 10.525], [9.657, 3.857, 10.001], [0.969, 6.571, 12.873], [3.939, 5.173, 5.234], [8.042, 10.459, 7.724], [7.034, 8.044, 7.601], [0.086, 0.824, 7.661], [4.993, 6.322, 7.303], [9.786, 8.22, 6.096], [7.77, 4.099, 6.718], [8.205, 8.908, 9.895], [9.235, 4.966, 8.937], [5.096, 0.813, 9.392], [6.305, 4.276, 6.059], [5.329, 0.082, 6.34], [9.896, 4.063, 11.632], [7.97, 1.132, 6.613], [10.423, 5.112, 7.845], [4.576, 10.446, 13.009], [7.036, 9.596, 12.338], [7.431, 3.487, 19.971], [6.093, 7.141, 23.704], [10.279, 0.18, 20.03], [2.185, 7.163, 19.446], [2.232, 3.596, 19.746], [4.985, 9.25, 18.008], [10.457, 2.183, 17.856], [8.856, 1.889, 21.941], [2.136, 8.886, 23.33], [4.722, 0.138, 22.231], [4.148, 2.421, 13.745], [9.97, 3.64, 22.231], [3.694, 3.572, 18.301], [6.134, 5.384, 21.748], [10.157, 3.561, 20.094], [4.688, 3.729, 16.215], [2.53, 1.855, 17.777], [8.535, 7.136, 23.756], [3.284, 0.137, 23.754], [3.607, 5.388, 21.942], [7.521, 8.147, 18.44], [0.843, 7.139, 23.702], [10.306, 8.811, 17.928], [6.093, 3.637, 23.706], [0.886, 8.886, 21.745], [3.284, 3.637, 23.758], [2.135, 5.387, 23.33], [8.535, 0.137, 23.754], [7.388, 8.886, 23.331], [2.316, 9.392, 17.852], [2.136, 1.885, 23.33], [2.28, 0.256, 19.945], [0.884, 5.388, 21.744], [7.45, 10.55, 19.773], [1.073, 8.998, 19.523], [5.285, 7.108, 20.07], [3.607, 1.888, 21.942], [8.858, 8.886, 21.941], [8.855, 5.388, 21.94], [6.251, 5.281, 19.754], [7.805, 1.938, 17.978], [5.162, 5.319, 18.024], [10.209, 7.13, 20.029], [8.534, 3.639, 23.758], [6.134, 1.879, 21.748], [0.254, 8.499, 15.805], [0.883, 1.878, 21.746], [1.151, 1.46, 16.18], [5.069, 1.825, 18.079], [7.386, 1.885, 23.332], [6.212, 8.969, 19.599], [3.677, 0.224, 18.504], [1.19, 5.405, 19.556], [0.99, 1.876, 19.613], [8.829, 3.652, 18.522], [4.721, 3.638, 22.234], [6.463, 1.73, 19.64], [3.284, 7.137, 23.756], [6.135, 8.885, 21.748], [4.924, 0.197, 20.137], [9.972, 0.138, 22.229], [7.387, 5.387, 23.332], [3.607, 8.887, 21.941], [0.844, 3.639, 23.7], [4.722, 7.139, 22.231], [6.094, 0.138, 23.704], [0.843, 0.138, 23.702], [7.981, 5.572, 18.898], [9.133, 7.115, 18.226], [4.882, 3.682, 20.014], [9.972, 7.138, 22.229], [10.318, 5.2, 18.052], [7.245, 4.31, 16.704], [5.272, 6.123, 15.537], [10.506, 10.47, 15.622], [9.502, 7.003, 16.242], [6.676, 1.65, 12.423], [1.85, 7.378, 16.05], [0.651, 7.553, 9.617], [0.212, 7.522, 13.909], [6.485, 2.053, 16.058], [7.071, 6.761, 9.758], [3.552, 8.875, 11.101], [3.62, 7.351, 17.512], [4.223, 4.628, 13.95], [8.947, 0.162, 18.63], [2.46, 5.076, 17.686], [2.313, 1.1, 12.34], [0.766, 5.249, 15.859]]}, "run_times": ["melt and quench of 2 cells with the learned potential PET-MAD, 64 runs (162 atoms): 2,010 to 5,324 s each on 4 vCPUs (AMD EPYC, Intel Xeon).", "r²SCAN relaxation, 127 runs (162 atoms): 122 to 1,111 s each on 16 vCPUs (AMD EPYC, Intel Xeon).", "HSE06 single point, 4 runs (162 atoms): 418 to 564 s each on 16 vCPUs (AMD EPYC)."]}